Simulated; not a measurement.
{"formula": "In3AsP2", "space_group": "Cc", "property": "electric field gradients and quadrupole couplings", "method": {"name": "r²SCAN+rVV10", "program": "dft", "known_error": "In our tests on 74 crystals, 83 quadrupole couplings of various elements lay typically 10% from the measured ones, and within 25% four times in five, though small ones can be far off."}, "notes": ["The gradients are for atoms at rest. Vzz is the tensor's principal value of largest size. A coupling is the size of eQVzz/h, for the isotope's tabulated quadrupole moment Q (Stone, IAEA, INDC(NDS)-0833, 2021). A site's number counts its element's sites in the structure's order.", "Spin–orbit coupling is left out, which can move the gradients at and beside In. In our tests it moved some heavy elements' by next to nothing, and Bi's in Bi₂Se₃ by over half."], "caution": "Some of these results are doubtful; see the notes after them.", "structure": {"cell": {"a": 7.286, "b": 12.624, "c": 7.285, "beta": 109.45}, "sites": [["In", "4a", 0, 0.083, 0], ["In", "4a", 0.0097, 0.2459, 0.5008], ["In", "4a", 0.0118, 0.4124, 0.0086], ["As", "4a", 0.3821, 0.0842, 0.1276], ["P", "4a", 0.3818, 0.2517, 0.6285], ["P", "4a", 0.3825, 0.417, 0.1282]], "relaxed_in": "r²SCAN+rVV10", "starting_structure": "a calculated one from the Alexandria database"}, "values": {"sites": {"In1": {"Vzz_1e21_V_per_m2": 1.33, "asymmetry": 0.31, "isotope": "115In", "quadrupole_coupling_size_MHz": 24.8, "highest_NQR_line_MHz": 4.1}, "In2": {"Vzz_1e21_V_per_m2": 1.28, "asymmetry": 0.2, "isotope": "115In", "quadrupole_coupling_size_MHz": 23.9, "highest_NQR_line_MHz": 3.96}, "In3": {"Vzz_1e21_V_per_m2": 1.59, "asymmetry": 0.94, "isotope": "115In", "quadrupole_coupling_size_MHz": 29.7, "highest_NQR_line_MHz": 4.58}, "As": {"Vzz_1e21_V_per_m2": -0.47, "asymmetry": 0.51, "Vzz_axis": "at 25° to its shortest bond (to In)", "isotope": "75As", "quadrupole_coupling_size_MHz": 3.54, "highest_NQR_line_MHz": 1.85}, "P1": {"Vzz_1e21_V_per_m2": 0.24, "asymmetry": 0.54}, "P2": {"Vzz_1e21_V_per_m2": 0.34, "asymmetry": 0.56}}}, "ground_state": {"method": "r²SCAN+rVV10", "program": "dft", "energy_above_hull_meV_per_atom": 2, "magnetic_order": "none"}, "notes_on_the_results": {"notes": ["By Löwdin's projections, As's p orbital along the axis of Vzz holds 1.26 electrons, and the two across it 1.26 each on average. These counts move charge from anions to cations, so they compare only between sites with like neighbours, and to about 0.03 electron. So small an imbalance says little about the gradient.", "Where the asymmetry is near 1, Vzz's sign and axis say little.", "The remaining notes are on the crystal's structure and ground state.", "At its size, the gap in r²SCAN+rVV10 is typically 20 to 40% too narrow, by our tests, and can be under half the real one."]}, "run_times": {"this_property": ["r²SCAN+rVV10 single point with electric field gradients (12 atoms, 5×5×5 k-mesh): 7 s on 16 vCPUs (AMD EPYC).", "r²SCAN+rVV10 single point (12 atoms, 5×5×5 k-mesh): 8 s on 16 vCPUs (AMD EPYC).", "Together these used 4.0 vCPU-minutes."]}}